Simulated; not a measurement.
{"material": "amorphous Zr₃₆Hf₃₅Al₂₉ oxide", "nominal_atomic_percent": {"Al": 10.16, "Hf": 12.26, "O": 64.97, "Zr": 12.61}, "how_its_cells_were_made": "The learned potential PET-MAD-S 1.6 cooled 6 melts of about 98 atoms (starting temperature 4100 to 4500 K) at 91 to 98 K/ps, with its pressure corrected to DFT's, to 45% of their starting temperature, and then to 300 K in a few ps. VASP, in r²SCAN+rVV10 without spin, then relaxed each glass's atoms and volume at 0 K. Springs kept the hot anions from pairing. So fast a quench leaves more disorder than a real glass has, and the composition may really crystallise or unmix.", "cell": "Number 5 of 6. One cell's values scatter about the glass's.", "atoms_in_the_cell": {"Al": 10, "Hf": 12, "O": 63, "Zr": 12}, "structure": {"method": "A learned potential's quench, last relaxed in r²SCAN+rVV10 by our DFT code.", "cubic_cell_side_angstrom": 10.503, "positions_angstrom": {"Al": [[7.14, 8.29, 2.92], [5.02, 1.11, 8.24], [1.45, 1.12, 1.39], [3.44, 1.7, 3.27], [10.4, 2.19, 9.17], [3.53, 7.95, 0.31], [0.92, 4.5, 7.05], [6.81, 5.69, 0.97], [4.85, 5.54, 8.97], [4.76, 10.5, 1.86]], "Hf": [[3.88, 8.81, 8.11], [6.35, 0.86, 5.14], [9.13, 5.7, 4.52], [7.56, 3.73, 7.25], [8.91, 8.77, 5.41], [6.61, 8.97, 10.48], [7.04, 7.09, 7.39], [4.71, 8.89, 5.0], [6.51, 3.76, 3.7], [2.33, 1.06, 6.27], [1.56, 8.23, 5.27], [0.88, 9.24, 8.39]], "O": [[0.25, 9.52, 6.37], [5.48, 7.81, 3.45], [10.44, 4.45, 5.54], [8.05, 4.96, 2.95], [7.62, 9.66, 1.84], [0.26, 10.34, 1.34], [4.83, 0.21, 3.67], [5.92, 1.02, 1.08], [6.64, 1.82, 7.98], [7.85, 6.91, 5.58], [5.21, 7.91, 6.77], [6.87, 7.38, 1.34], [1.13, 2.96, 7.97], [9.99, 8.14, 9.17], [2.77, 9.96, 5.15], [5.07, 4.96, 4.71], [0.34, 6.94, 0.93], [2.61, 0.02, 7.97], [0.67, 1.86, 5.33], [8.34, 5.47, 7.94], [5.82, 5.16, 7.46], [3.16, 0.66, 1.77], [9.18, 2.3, 0.02], [1.73, 2.27, 2.77], [7.92, 4.16, 5.32], [0.13, 4.77, 2.88], [5.9, 2.78, 5.67], [8.4, 5.36, 0.3], [7.87, 10.47, 9.96], [7.17, 7.52, 9.3], [4.78, 2.77, 2.82], [5.81, 4.83, 10.22], [6.94, 9.37, 4.6], [3.2, 2.37, 4.9], [0.63, 5.71, 8.2], [0.34, 4.46, 0.13], [9.68, 10.01, 3.89], [2.23, 8.02, 7.22], [7.36, 1.76, 3.65], [9.54, 2.14, 2.55], [9.05, 2.62, 7.93], [4.49, 2.08, 9.73], [8.77, 7.65, 3.35], [8.24, 0.76, 5.93], [3.38, 7.38, 4.77], [4.97, 0.04, 6.47], [10.35, 7.2, 5.31], [4.42, 7.21, 9.41], [5.62, 5.07, 2.19], [3.5, 4.67, 8.3], [3.2, 6.74, 1.48], [4.76, 9.0, 1.01], [2.35, 4.54, 5.97], [8.0, 9.02, 7.23], [5.31, 9.98, 9.02], [7.2, 3.15, 1.45], [3.18, 4.03, 0.55], [3.75, 2.22, 7.4], [2.43, 8.77, 9.77], [10.27, 0.47, 8.59], [2.62, 4.94, 3.23], [1.35, 1.88, 10.31], [1.31, 8.28, 3.24]], "Zr": [[4.24, 6.17, 3.28], [2.75, 3.02, 9.32], [1.63, 5.37, 1.43], [4.26, 4.0, 6.35], [8.29, 0.5, 8.06], [1.42, 3.69, 4.27], [7.99, 1.15, 1.28], [5.19, 3.12, 0.87], [10.32, 8.58, 2.13], [9.47, 1.35, 4.38], [9.8, 6.21, 9.51], [9.27, 3.92, 1.42]]}}, "density": {"method": "The volume that VASP's r²SCAN+rVV10 gave after the learned potential's quench.", "known_error": "It was 4% from the measured density (root mean square) in 45 oxide glasses and dense films.", "g_per_cm3": 6.47}, "thermal_conductivity": {"method": "Calculated by the harmonic theory of Allen and Feldman, in r²SCAN+rVV10 without spin, by our plane-wave PAW DFT code. That relaxed the cell's atoms again at its volume, to 0.003 eV/Å, and found its force constants by perturbation theory, at 500 eV and Γ. They were interpolated to 4×4×4 wavevectors, with the long-ranged forces of the Born charges. A mode's diffusivity sums its couplings to the others by the heat flux, and we gave that sum's delta function a Gaussian's standard deviation of 1.3 meV, which is four spacings of the lower half of the modes. The modes have Bose–Einstein statistics, and the structure is frozen at every temperature. Anharmonicity, the long free paths of sound waves, any electrons' heat and a film's interfaces are left out.", "known_error": "It usually reads low, and it failed its check on films. For about 55 bulk oxide glasses at room temperature, it gave a median 0.8 of the measured value, and 0.65 to 1.1 for eight in ten. About a quarter of those were measured as diffusivities, which we multiplied by our own heat capacities. For 19 oxide and nitride films the median was 0.8 too, but that range was 0.5 to 1.6, and it predicted the changes between one laboratory's films no better than assuming none. In–Zn and In–Ga–Zn oxides read 0.45 to 0.75, and no oxide of Hf or Zr could be checked. Other temperatures are nearly unchecked, and the cold values can be much lower still, as Si₃N₄'s was at 100 K.", "at_300_k_w_per_m_k": 0.952, "along_x_y_and_z_at_300_k_w_per_m_k": [1.03, 0.879, 0.952], "by_temperature_w_per_m_k": {"100 K": 0.436, "150 K": 0.628, "200 K": 0.772, "250 K": 0.877, "300 K": 0.952, "400 K": 1.05, "500 K": 1.1, "600 K": 1.14}}, "dielectric_response": {"method": "Perturbation theory in r²SCAN+rVV10 by our DFT code, on a shifted 2×2×2 mesh, with the ions' part from the harmonic modes at Γ. One soft mode can dominate that part in a cell.", "known_error": "These weren't themselves checked against measurements. In 356 oxide cells both constants were a median 2% above those of a method in VASP, whose static constant erred by about 25% against measured oxides. That one was 1.6 to 1.8 times too high for five of nine films with much La or Zr, and only 0.4 to 0.6 of the four highest measured constants, those of Nb₂O₅, SrTa₂O₆, LaLuO₃ and a bismuth borate.", "electronic_dielectric_constant": 4.1, "static_dielectric_constant": 17.5, "mean_born_charges_e": {"Al": 3.06, "Hf": 4.87, "O": -2.36, "Zr": 4.96}}, "run_times": ["r²SCAN+rVV10 relaxation, perturbation theory with a field and Allen–Feldman sums in our DFT code (97 atoms): 520 s on 16 vCPUs (AMD EPYC)."]}